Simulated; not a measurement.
{"formula": "TaVW4", "space_group": "P4/mmm", "property": "relaxed structure and formation energy", "method": {"name": "r²SCAN", "program": "our DFT code", "known_error": "On alloys and other crystals with few anions or none in our tests, it missed measured formation enthalpies by 0.05 eV per atom and volumes by 1.5% on average. Its competing phases and elements may have used any of our builds. Put on one zero, their energies agreed within 0.13 meV per atom in nine of ten, but about one magnetic run in fifty ended in another state."}, "notes": ["A learned potential took the relaxation's first steps, and DFT finished it. No distortion of lower symmetry was looked for, except any that an order of spins or orbitals brings, so the crystal may be unstable against one.", "The values with spin–orbit coupling rest on a further run, with no atom moved. All the others leave it out. In our tests on six compounds, our DFT code and VASP differed by 0.01 eV per atom on average in the coupling's effect on the formation energy.", "The hull is built from a list of measured and predicted phases of these elements, in the same method. Most of those were relaxed by a learned potential and then loosely by DFT, which in a few left the potential's cell as it was.", "In our tests the cohesive energies of 22 transition metals missed by 0.4 eV per atom on average, and a compound carries its elements' errors in proportion.", "The states at the Fermi level are averaged over about 0.1 eV.", "A label such as W1 counts that element's sites, in the structure's order.", "The formation energy is relative to bcc Ta, bcc V and bcc W.", "Our list of phases has no other structure of this formula, so none was compared."], "values": {"formation_energy_eV_per_atom": -0.094, "energy_above_hull_meV_per_atom": 15, "cohesive_energy_eV_per_atom": 7.51, "band_gap_eV": 0.0, "states_at_fermi_level_per_eV_per_atom": 0.4, "unenhanced_sommerfeld_coefficient_mJ_per_K2_per_mol_of_atoms": 0.94, "density_g_per_cm3": 17.03, "volume_Å3_per_atom": 15.72, "magnetic_order": "none", "formation_energy_with_spin_orbit_eV_per_atom": -0.084, "band_gap_with_spin_orbit_eV": 0.0, "states_at_fermi_level_with_spin_orbit_per_eV_per_atom": 0.46, "dimensions_of_bonding": 3, "is_polar": false, "nearest_neighbours_Å": {"V–W": 2.7, "W–W": 2.72, "Ta–W": 2.78}, "neighbours": {"Ta": "10 W (8 at 2.78 and 2 at 3.21 Å) and 4 Ta at 3.15 Å", "V": "10 W (8 at 2.70 and 2 at 3.08 Å) and 4 V at 3.15 Å", "W1": "4 V at 2.70 Å, 9 W (4 at 2.72, 1 at 3.05 and 4 at 3.15 Å) and 1 Ta at 3.21 Å", "W2": "9 W (4 at 2.72, 4 at 3.15 and 1 at 3.32 Å), 4 Ta at 2.78 Å and 1 V at 3.08 Å"}, "lowest_mixture_of_other_formulas": [{"formula": "VW3", "space_group": "Fm-3m", "share_of_atoms": 0.5, "formation_energy_eV_per_atom": -0.092, "structure_is_from": "the Materials Project"}, {"formula": "TaW2", "space_group": "I4/mmm", "share_of_atoms": 0.417, "formation_energy_eV_per_atom": -0.119, "structure_is_from": "OQMD"}, {"formula": "Ta2V3W", "space_group": "R-3m", "share_of_atoms": 0.083, "formation_energy_eV_per_atom": -0.171, "structure_is_from": "Alexandria"}], "energy_above_that_mixture_meV_per_atom": 15}, "structure": {"cell": {"a": 3.154, "c": 9.482}, "sites": [["Ta", "1a", 0, 0, 0], ["V", "1d", 0.5, 0.5, 0.5], ["W", "2g", 0, 0, 0.339], ["W", "2h", 0.5, 0.5, 0.1753]], "relaxed_in": "r²SCAN", "before_relaxation": {"source": "a calculated one from the Alexandria database", "space_group": "P4/mmm", "cell": {"a": 3.171, "c": 9.551}, "sites": [["Ta", "1a", 0, 0, 0], ["V", "1d", 0.5, 0.5, 0.5], ["W", "2g", 0, 0, 0.3392], ["W", "2h", 0.5, 0.5, 0.1751]]}}, "notes_on_the_results": {"notes": ["The relaxed crystal is itself among the listed phases, one from Alexandria.", "No lower state came from starting with parallel or opposed spins."]}, "run_times": {"relaxation_and_ground_state": ["The learned potential PET-OMat, first guess at the structure, which DFT may not use (6 atoms): 11 s on 4 vCPUs (AMD EPYC).", "Our DFT code, r²SCAN single point, 12 runs: from 6 s (6 atoms, 384 k-points, light settings) to 27 s (12 atoms, 200 k-points, spin-polarised, light settings) on 4 vCPUs (AMD EPYC), summing to 2.5 min.", "Our DFT code, r²SCAN relaxation (6 atoms, 392 k-points, 6 steps): 14 s on 4 vCPUs (AMD EPYC).", "Our DFT code, r²SCAN relaxation (6 atoms, 968 k-points, 5 steps): 8 s on 16 vCPUs (AMD EPYC).", "Our DFT code, r²SCAN single point with band energies (6 atoms, 486 k-points, bands at 234 k-points): 18 s on 4 vCPUs (AMD EPYC).", "Our DFT code, r²SCAN single point with density of states (6 atoms, 243 k-points, 1,944-point k-mesh for the density of states): 11 s on 4 vCPUs (AMD EPYC).", "Our DFT code, r²SCAN+SOC single point with density of states (6 atoms, 243 k-points, 1,944-point k-mesh for the density of states): 16 s on 16 vCPUs (AMD EPYC).", "Together these used 20 vCPU-minutes."]}}